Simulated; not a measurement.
{"formula": "La2CoIr", "space_group": "Amm2", "property": "altermagnetism and spin splitting", "method": {"name": "r²SCAN", "program": "dft", "known_error": "Its classing of a given order agreed with a second analysis for all 137 antiferromagnets in our tests, so it is as sure as the calculated order and structure."}, "notes": ["In the calculated order, spins are opposed in half of the Co–Co pairs at 4.09 Å and in all at 5.78 Å. The real crystal's pattern can be another.", "The values leave out spin–orbit coupling.", "The remaining notes are on the crystal's structure and ground state.", "r²SCAN puts the magnetic metals Cr, Fe and Co too low in energy beside many of their compounds, so one that has been made can seem unstable, most of all where that element is among its competing phases.", "r²SCAN can give a metal moments that are too large, or that the real one lacks, and can choose the wrong order."], "structure": {"cell": {"a": 4.091, "b": 4.083, "c": 11.625}, "sites": [["La", "2a", 0, 0, 0], ["La", "2b", 0.5, 0, 0.276], ["Co", "2a", 0, 0, 0.7026], ["Ir", "2b", 0.5, 0, 0.5649]], "relaxed_in": "r²SCAN", "starting_structure": "a calculated one from the Alexandria database"}, "values": {"is_altermagnet": false, "largest_spin_moment_within_a_sphere_μB": 1.6}, "ground_state": {"method": "r²SCAN", "program": "dft", "energy_above_hull_meV_per_atom": 163, "magnetic_order": "antiferromagnetic"}, "notes_on_the_results": {"notes": ["It isn't an altermagnet, since a translation takes one spin's atoms to the other's, which makes the two spins' bands the same at every k-point. None of the orders that were searched is one."]}}